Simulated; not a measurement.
{"material": "amorphous SiO₂/largely crystalline HfO₂ with an oxide layer of 50% Cs and 50% Tl", "family": "dipole layers between amorphous silica and largely crystalline hafnia", "design": {"dopant": "Tl", "codopant": "Cs", "share": 50}, "added_cations_1e14_per_cm2": {"Cs": 3.63, "Tl": 3.63}, "method": "Learned potentials made this structure. NEP89 quenched the two films, and PET-MAD relaxed them, and then, with every mass set to 25 u, melted the middle of the stack at 5000 K, held it at 3200 K for 4.5 ps, cooled it to 1400 K in 9 ps and then to 100 K, and relaxed it. r²SCAN at 500 eV (PAW, Γ point, dipole correction) then relaxed it for up to 12 steps, towards 0.12 eV/Å. Atoms tagged 0 stayed where the potentials put them, and those tagged 2 moved as one body. The undoped stacks' and crystalline oxides' values were calculated beforehand in the DFT code, with the same PAW files. A threshold shift is the vacuum step of a blank, which is the same stack with a layer of HfO₂, less this stack's.", "check_against_measurements": "This method missed its check: for six elements, differences between mean shifts were 0.32 V off, where 0.25 was allowed and predicting no change gives 0.44. That supports a large change's direction, and not its size. The other quantities are unchecked. No measured shift was compared for Cs. No measured shift was compared for Tl.", "limits": "There is no silicon channel, gate metal or fixed charge, and the layer was put at the interface by hand. The potentials have no explicit long-range electrostatics. PET-MAD's energies favour large dipoles more than r²SCAN's do, so it probably exaggerates differences between layers. The slab's free faces can set its gap. The melt's height is fixed by an assumed volume for each oxide, which the added thickness mostly repeats.", "note": "This is one small glass. Its step scatters from glass to glass by 0.6 to 1.2 V, depending on the layer, so only the mean of many is a prediction. A state's shares are as the DFT code divides it among the atoms, and another division would give other shares.", "zero_of_the_shifts": "The blank only adds HfO₂ to HfO₂, which should shift nothing, yet its vacuum step lies 0.26 ± 0.05 V from that of the stack with no layer, for an unknown cause. So the zero of these shifts is unsure by about that much, and those from the blank were mostly more negative than the measured ones.", "threshold_shift_of_all_cells_V": {"mean": -1.722, "standard_error": 0.103, "cells": 122, "mean_from_the_stack_with_no_layer": -1.457}, "r2SCAN": {"vacuum_step_hafnia_less_silica_eV": -1.069, "slab_gap_eV": 3.387, "highest_filled_state_shares": {"O": 0.69, "Si": 0.02, "Hf": 0.02, "Tl": 0.26, "Cs": 0.02}, "lowest_empty_state_shares": {"O": 0.26, "Si": 0.01, "Hf": 0.01, "Tl": 0.63, "Cs": 0.1}, "threshold_shift_V": -0.076, "largest_force_left_eV_per_angstrom": 0.091, "dopants": {"Cs": {"effective_coordination_number": 6.06, "oxygen_bond_angstrom": 3.175, "share_of_its_oxygens_on_Si": 0.38, "share_of_its_oxygens_on_Hf": 0.67}, "Tl": {"effective_coordination_number": 4.35, "oxygen_bond_angstrom": 2.663, "share_of_its_oxygens_on_Si": 0.52, "share_of_its_oxygens_on_Hf": 0.52}}, "Si_O_Si_bridges": 45, "oxygens_on_one_Si": 6, "O_O_bonds": 0}, "structure_from_the_learned_potentials": {"cell_angstrom": [10.5, 10.5, 30.0], "elements": "O O O O O O O O O Si O O Si Si O Si Si Si O O O O O O O Si O O O O O Si O O O O O O O O O O Si Si Si O Si O O O Si O O O Si Si O O Si Si Si O Si O Si Si O O Si O Si Si O Hf O O Hf Hf Hf O O Hf Hf O O O O Hf O O O O Hf Hf Hf Hf Hf O O O O Hf Hf O O O Hf O Hf O O O Hf Hf O O Hf O O Hf O Hf O O O Hf Hf O O O O O O Hf O O O O O O O O O O Tl Cs O O Tl Cs Cs Tl O Tl Cs O", "tags": "011011101101010001010010001001110010000111001101111111010001000001001111211122121221111211221111112221122222122211212222221212211111221222121111111111111111", "positions_angstrom": [[2.528, 2.356, 7.937], [2.455, 8.256, 10.961], [10.37, 0.286, 10.701], [9.384, 2.866, 5.664], [7.848, 4.99, 14.225], [9.65, 4.263, 12.268], [10.106, 9.17, 12.728], [5.701, 1.542, 8.322], [4.083, 2.325, 10.492], [1.408, 7.361, 10.101], [9.777, 0.232, 5.934], [0.989, 6.004, 10.947], [1.121, 2.605, 8.711], [9.988, 0.218, 12.266], [4.651, 5.591, 5.395], [5.046, 5.304, 8.549], [5.757, 1.38, 6.71], [0.081, 9.73, 9.54], [10.267, 6.33, 7.75], [8.444, 0.57, 12.146], [6.161, 8.542, 8.052], [0.676, 4.146, 8.554], [4.96, 8.345, 13.195], [8.3, 8.687, 6.382], [2.06, 7.514, 8.535], [2.782, 2.344, 6.318], [1.64, 10.038, 9.113], [6.246, 7.569, 5.609], [6.214, 5.723, 7.517], [9.239, 6.792, 12.247], [0.019, 8.185, 10.056], [9.908, 5.601, 11.396], [2.756, 3.814, 5.631], [6.211, 10.37, 6.235], [6.675, 2.069, 10.729], [10.495, 1.789, 7.87], [9.468, 9.701, 8.388], [2.093, 6.323, 6.225], [4.251, 1.66, 6.096], [4.177, 9.396, 9.406], [1.452, 2.357, 10.269], [6.188, 8.634, 10.792], [6.706, 8.83, 6.555], [8.045, 3.649, 6.251], [2.819, 9.684, 10.199], [2.806, 0.316, 11.361], [3.29, 5.213, 6.213], [7.511, 8.575, 13.014], [0.346, 1.083, 13.277], [4.88, 6.686, 9.461], [2.693, 1.961, 11.263], [5.582, 4.046, 9.397], [6.014, 0.282, 12.55], [9.276, 7.88, 14.816], [1.117, 7.121, 7.264], [7.12, 1.439, 12.161], [1.428, 1.684, 5.67], [7.371, 4.934, 5.422], [9.78, 4.975, 8.516], [8.727, 3.803, 13.618], [6.162, 5.963, 5.912], [6.855, 2.518, 6.274], [9.676, 9.382, 6.818], [8.59, 4.231, 7.691], [10.389, 1.69, 6.238], [5.371, 8.278, 9.436], [3.717, 4.89, 7.743], [0.492, 8.458, 6.572], [6.085, 9.106, 12.396], [9.177, 5.342, 9.966], [5.487, 2.44, 9.69], [9.027, 8.068, 13.267], [3.536, 9.035, 24.605], [1.296, 2.389, 14.551], [3.642, 0.281, 20.891], [3.602, 2.2, 17.418], [1.786, 2.634, 24.175], [1.787, 7.883, 24.173], [8.817, 4.146, 20.339], [7.038, 6.594, 24.542], [10.124, 2.513, 20.503], [3.536, 5.219, 23.075], [5.287, 7.882, 24.174], [2.366, 4.044, 15.572], [9.185, 3.881, 18.418], [2.492, 2.716, 12.691], [7.039, 5.227, 20.756], [0.04, 10.47, 23.074], [4.763, 4.849, 18.235], [3.398, 5.582, 20.889], [0.034, 3.785, 24.599], [5.285, 9.35, 22.786], [1.548, 6.473, 20.114], [2.982, 4.086, 17.585], [5.129, 5.727, 19.975], [2.321, 1.988, 20.558], [4.181, 9.322, 19.307], [2.047, 5.789, 18.378], [0.037, 6.596, 24.541], [3.538, 1.345, 24.548], [1.787, 4.099, 22.784], [2.494, 0.589, 16.961], [8.776, 0.921, 20.509], [8.789, 9.354, 22.782], [1.789, 1.372, 22.593], [8.79, 6.624, 22.587], [8.786, 2.632, 24.168], [0.038, 9.037, 24.599], [0.017, 2.373, 18.358], [7.034, 3.783, 24.595], [5.283, 1.371, 22.587], [7.038, 1.344, 24.538], [0.656, 9.426, 19.15], [5.567, 1.534, 20.486], [5.286, 6.622, 22.59], [10.45, 7.589, 19.395], [5.285, 2.633, 24.169], [8.786, 4.102, 22.78], [8.792, 1.374, 22.586], [0.036, 5.218, 23.073], [1.789, 6.621, 22.59], [7.037, 10.467, 23.073], [10.401, 10.259, 20.945], [3.537, 3.786, 24.601], [7.044, 0.04, 21.027], [7.036, 5.219, 23.073], [3.537, 10.468, 23.079], [3.685, 9.537, 17.444], [2.335, 8.456, 19.839], [7.393, 2.534, 20.264], [10.457, 5.264, 20.901], [4.053, 2.858, 20.426], [1.79, 9.347, 22.781], [8.788, 7.886, 24.17], [9.422, 0.642, 18.624], [3.536, 6.594, 24.545], [0.037, 1.344, 24.545], [5.284, 4.1, 22.779], [0.89, 9.637, 17.187], [7.037, 9.035, 24.598], [0.778, 1.983, 16.584], [5.469, 0.351, 18.968], [2.531, 0.891, 15.032], [1.717, 0.799, 19.057], [6.453, 5.78, 12.378], [10.211, 5.885, 16.443], [7.522, 2.674, 13.163], [1.689, 3.323, 19.057], [8.123, 7.851, 20.437], [6.149, 7.633, 15.899], [6.456, 2.404, 16.478], [3.172, 4.996, 13.376], [5.212, 7.608, 19.429], [9.397, 10.165, 15.878], [2.298, 8.741, 13.983], [9.877, 3.234, 14.603]]}, "structure_after_r2SCAN": {"cell_angstrom": [10.5, 10.5, 30.0], "elements": "O O O O O O O O O Si O O Si Si O Si Si Si O O O O O O O Si O O O O O Si O O O O O O O O O O Si Si Si O Si O O O Si O O O Si Si O O Si Si Si O Si O Si Si O O Si O Si Si O Hf O O Hf Hf Hf O O Hf Hf O O O O Hf O O O O Hf Hf Hf Hf Hf O O O O Hf Hf O O O Hf O Hf O O O Hf Hf O O Hf O O Hf O Hf O O O Hf Hf O O O O O O Hf O O O O O O O O O O Tl Cs O O Tl Cs Cs Tl O Tl Cs O", "tags": "011011101101010001010010001001110010000111001101111111010001000001001111211122121221111211221111112221122222122211212222221212211111221222121111111111111111", "positions_angstrom": [[2.528, 2.356, 7.937], [2.461, 8.233, 10.943], [10.465, 0.236, 10.655], [9.384, 2.866, 5.664], [7.817, 4.852, 14.088], [9.686, 4.167, 12.209], [10.106, 9.123, 12.722], [5.701, 1.542, 8.322], [4.055, 2.334, 10.445], [1.421, 7.324, 10.093], [9.777, 0.232, 5.934], [1.02, 5.951, 10.906], [1.121, 2.605, 8.711], [9.918, 0.13, 12.153], [4.651, 5.591, 5.395], [5.046, 5.304, 8.549], [5.757, 1.38, 6.71], [0.12, 9.683, 9.495], [10.267, 6.33, 7.75], [8.371, 0.365, 11.837], [6.161, 8.542, 8.052], [0.676, 4.146, 8.554], [4.986, 8.203, 13.127], [8.3, 8.687, 6.382], [2.06, 7.514, 8.535], [2.782, 2.344, 6.318], [1.67, 9.993, 9.048], [6.246, 7.569, 5.609], [6.214, 5.723, 7.517], [9.299, 6.72, 12.194], [0.033, 8.148, 10.026], [9.959, 5.516, 11.371], [2.756, 3.814, 5.631], [6.211, 10.37, 6.235], [6.615, 2.049, 10.752], [10.495, 1.789, 7.87], [9.468, 9.701, 8.388], [2.093, 6.323, 6.225], [4.251, 1.66, 6.096], [4.194, 9.38, 9.397], [1.433, 2.35, 10.264], [6.226, 8.608, 10.763], [6.706, 8.83, 6.555], [8.045, 3.649, 6.251], [2.824, 9.65, 10.167], [2.816, 0.289, 11.306], [3.29, 5.213, 6.213], [7.535, 8.487, 12.976], [0.15, 1.124, 13.117], [4.872, 6.68, 9.455], [2.688, 1.917, 11.215], [5.588, 4.042, 9.388], [6.015, 0.189, 12.577], [9.29, 7.682, 14.739], [1.117, 7.121, 7.264], [7.126, 1.309, 12.104], [1.428, 1.684, 5.67], [7.371, 4.934, 5.422], [9.78, 4.975, 8.516], [8.76, 3.681, 13.552], [6.162, 5.963, 5.912], [6.855, 2.518, 6.274], [9.676, 9.382, 6.818], [8.59, 4.231, 7.691], [10.389, 1.69, 6.238], [5.38, 8.265, 9.43], [3.717, 4.89, 7.743], [0.492, 8.458, 6.572], [6.1, 9.02, 12.378], [9.175, 5.316, 9.961], [5.47, 2.437, 9.681], [9.049, 7.972, 13.208], [3.438, 8.421, 24.256], [1.269, 2.181, 14.401], [3.563, -0.297, 20.537], [3.55, 1.692, 17.184], [1.689, 2.02, 23.826], [1.689, 7.269, 23.824], [8.721, 3.596, 20.034], [6.94, 5.98, 24.193], [9.996, 1.964, 20.214], [3.438, 4.605, 22.726], [5.189, 7.268, 23.825], [2.452, 3.691, 15.461], [9.113, 3.37, 18.125], [2.518, 2.62, 12.663], [6.957, 4.667, 20.465], [-0.058, 9.856, 22.725], [4.763, 4.351, 18.03], [3.305, 5.031, 20.569], [-0.064, 3.171, 24.25], [5.187, 8.736, 22.437], [1.451, 5.968, 19.832], [2.981, 3.59, 17.456], [5.072, 5.266, 19.759], [2.257, 1.425, 20.263], [4.087, 8.8, 18.933], [1.974, 5.283, 18.117], [-0.06, 5.982, 24.192], [3.44, 0.731, 24.199], [1.689, 3.485, 22.434], [2.423, 0.133, 16.628], [8.67, 0.362, 20.16], [8.691, 8.74, 22.433], [1.691, 0.758, 22.244], [8.692, 6.01, 22.238], [8.689, 2.018, 23.819], [-0.06, 8.423, 24.25], [-0.033, 1.884, 18.108], [6.936, 3.169, 24.246], [5.185, 0.757, 22.238], [6.94, 0.73, 24.19], [0.569, 8.913, 18.795], [5.481, 0.963, 20.146], [5.189, 6.008, 22.241], [10.359, 7.078, 19.074], [5.187, 2.019, 23.82], [8.688, 3.488, 22.431], [8.694, 0.76, 22.237], [-0.062, 4.604, 22.724], [1.691, 6.007, 22.241], [6.939, 9.853, 22.724], [10.29, 9.686, 20.599], [3.439, 3.172, 24.252], [6.951, -0.546, 20.676], [6.938, 4.605, 22.724], [3.439, 9.854, 22.73], [3.577, 9.036, 17.076], [2.242, 7.938, 19.482], [7.288, 1.966, 19.917], [10.364, 4.716, 20.565], [3.977, 2.296, 20.125], [1.692, 8.733, 22.432], [8.69, 7.272, 23.821], [9.345, 0.139, 18.286], [3.438, 5.98, 24.196], [-0.061, 0.73, 24.196], [5.186, 3.486, 22.43], [0.805, 9.193, 16.838], [6.939, 8.421, 24.25], [0.749, 1.606, 16.343], [5.397, -0.187, 18.607], [2.408, 0.54, 14.724], [1.611, 0.295, 18.738], [6.558, 5.723, 12.078], [10.195, 5.589, 16.281], [7.648, 2.457, 13.139], [1.617, 2.815, 18.859], [8.063, 7.276, 20.099], [6.277, 7.174, 15.671], [6.53, 2.089, 16.454], [4.028, 4.15, 13.732], [5.135, 7.119, 19.138], [9.312, 9.96, 15.636], [2.3, 8.133, 13.968], [9.915, 3.187, 14.568]]}, "run_times": ["melt and quench of 2 cells with the learned potential PET-MAD, 64 runs (156 atoms): 1,880 to 4,487 s each on 4 vCPUs (AMD EPYC, Intel Xeon).", "r²SCAN relaxation, 124 runs (156 atoms): 123 to 1,184 s each on 16 vCPUs (AMD EPYC, Intel Xeon).", "HSE06 single point, 4 runs (156 atoms): 455 to 1,571 s each on 16 vCPUs (AMD EPYC, Intel Xeon)."]}